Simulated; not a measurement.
{"formula": "Cd4Be3Si3O12Te", "space_group": "P-43n", "property": "electric field gradients and quadrupole couplings", "method": {"name": "r²SCAN", "program": "dft", "known_error": "In our tests on 74 crystals, 83 quadrupole couplings of various elements lay typically 10% from the measured ones, and within 25% four times in five, though small ones can be far off."}, "notes": ["The gradients are for atoms at rest. Vzz is the tensor's principal value of largest size. A coupling is the size of eQVzz/h, for the isotope's tabulated quadrupole moment Q (Stone, IAEA, INDC(NDS)-0833, 2021).", "Spin–orbit coupling is left out, which can move the gradients at and beside Te. In our tests it moved some heavy elements' by next to nothing, and Bi's in Bi₂Se₃ by over half.", "The remaining notes are on the crystal's structure and ground state.", "The gap in r²SCAN is typically 20 to 30% too narrow, by our tests.", "With spin–orbit coupling a gap in r²SCAN is usually too narrow, so it needn't be nearer the real one than the gap without."], "caution": "The crystal's structure or ground state is in some doubt; see the notes after the results.", "values": {"sites": {"Cd": {"Vzz_1e21_V_per_m2": -1.0, "asymmetry": 0.0}, "Be": {"Vzz_1e21_V_per_m2": -0.013, "asymmetry": 0.0, "isotope": "9Be", "quadrupole_coupling_size_MHz": 0.016, "highest_NQR_line_MHz": 0.008}, "Si": {"Vzz_1e21_V_per_m2": 0.46, "asymmetry": 0.0}, "O": {"Vzz_1e21_V_per_m2": -5.22, "asymmetry": 0.76, "Vzz_axis": "at 85° to its shortest bond (to Be)", "isotope": "17O", "quadrupole_coupling_size_MHz": 3.23, "highest_NQR_line_MHz": 0.889}, "Te": {"Vzz_1e21_V_per_m2": 0.0}}}, "structure": {"cell": {"a": 8.591}, "sites": [["Cd", "8e", 0.1857, 0.1857, 0.1857], ["Be", "6c", 0.25, 0.5, 0], ["Si", "6d", 0.25, 0, 0.5], ["O", "24i", 0.0626, 0.3538, 0.6464], ["Te", "2a", 0, 0, 0]], "relaxed_in": "r²SCAN", "starting_structure": "a calculated one from the Materials Project"}, "ground_state": {"method": "r²SCAN", "program": "dft", "energy_above_hull_meV_per_atom": 0, "magnetic_order": "none"}, "notes_on_the_results": {"notes": ["By Löwdin's projections, O's p orbital along the axis of Vzz holds 1.82 electrons, and the two across it 1.69 each on average. These counts move charge from anions to cations, so they compare only between sites with like neighbours, and to about 0.03 electron. In our tests an imbalance of under 0.2 electron followed the gradient poorly.", "The remaining notes are on the crystal's structure and ground state.", "The ground state's band edges weren't searched for again with spin–orbit coupling, so its gap with that may be too wide."]}, "run_times": {"this_property": ["r²SCAN single point with electric field gradients (46 atoms, 54 k-points): 37 s on 4 vCPUs (AMD EPYC).", "r²SCAN single point (46 atoms, 54 k-points): 57 s on 4 vCPUs (AMD EPYC).", "Together these used 6.3 vCPU-minutes."]}}